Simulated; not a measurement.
{"formula": "KMgHgCl5", "space_group": "C2/c", "property": "electric field gradients and quadrupole couplings", "method": {"name": "r²SCAN+rVV10", "program": "dft", "known_error": "These runs use's own PAW data, which differ from the ground state's."}, "notes": ["The gradients are for atoms at rest. Vzz is the tensor's principal value of largest size. A coupling is the size of eQVzz/h, for the isotope's tabulated quadrupole moment Q (Stone, IAEA, INDC(NDS)-0833, 2021). A site's number counts its element's sites in the structure's order.", "Spin–orbit coupling is left out, which can move the gradients at and beside Hg. In our tests it moved some heavy elements' by next to nothing, and Bi's in Bi₂Se₃ by over half.", "We haven't compared a gradient at Hg with measurement, so the known error doesn't cover it.", "The remaining notes are on the crystal's structure and ground state.", "The gap of a halide in r²SCAN+rVV10 is typically 25 to 35% too narrow, by our tests."], "caution": "Some of these results are doubtful; see the notes after them.", "values": {"sites": {"K": {"Vzz_1e21_V_per_m2": 1.58, "asymmetry": 0.85, "isotope": "39K", "quadrupole_coupling_size_MHz": 2.31, "highest_NQR_line_MHz": 1.29}, "Mg": {"Vzz_1e21_V_per_m2": -0.97, "asymmetry": 0.75, "isotope": "25Mg", "quadrupole_coupling_size_MHz": 4.64, "highest_NQR_line_MHz": 1.28}, "Hg": {"Vzz_1e21_V_per_m2": 12.2, "asymmetry": 0.66, "Vzz_axis": "along a", "isotope": "201Hg", "quadrupole_coupling_size_MHz": 114, "highest_NQR_line_MHz": 61.2}, "Cl1": {"Vzz_1e21_V_per_m2": 7.67, "asymmetry": 0.38, "isotope": "35Cl", "quadrupole_coupling_size_MHz": 15.1, "highest_NQR_line_MHz": 7.75}, "Cl2": {"Vzz_1e21_V_per_m2": 12.5, "asymmetry": 0.28, "isotope": "35Cl", "quadrupole_coupling_size_MHz": 24.7, "highest_NQR_line_MHz": 12.5}, "Cl3": {"Vzz_1e21_V_per_m2": 13.4, "asymmetry": 0.29, "isotope": "35Cl", "quadrupole_coupling_size_MHz": 26.4, "highest_NQR_line_MHz": 13.4}}}, "structure": {"cell": {"a": 8.363, "b": 11.658, "c": 9.238, "beta": 109.48}, "sites": [["K", "4e", 0, 0.34, 0.25], ["Mg", "4a", 0, 0, 0], ["Hg", "4e", 0, 0.6782, 0.25], ["Cl", "4e", 0, 0.0691, 0.25], ["Cl", "8f", 0.1154, 0.1954, 0.5901], ["Cl", "8f", 0.1923, 0.4413, 0.9633]], "relaxed_in": "r²SCAN+rVV10", "starting_structure": "a calculated one from the Alexandria database"}, "ground_state": {"method": "r²SCAN+rVV10", "program": "dft", "energy_above_hull_meV_per_atom": 49, "magnetic_order": "none"}, "notes_on_the_results": {"notes": ["Where the asymmetry is near 1, Vzz's sign and axis say little."]}, "run_times": {"this_property": ["r²SCAN+rVV10 single point with electric field gradients (16 atoms, 100 k-points): 21 s on 4 vCPUs (Intel Xeon)."]}}